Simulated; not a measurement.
{"formula": "Cs3PuCl7", "space_group": "Cm", "property": "magnetic ground state among collinear orders", "method": {"name": "r²SCAN+U (U = 1 eV on Pu)", "program": "dft", "known_error": "Our tests don't give its error for the magnetic order of a compound of Np or Pu, and it can choose the wrong order, or give one to a crystal that really has none."}, "notes": ["The moments are spins alone, and a site's is that within a sphere whose radius is about 0.4 of its atom's shortest bond.", "The values with spin–orbit coupling rest on a further run, with no atom moved and the spins started along c. All the others leave it out. A small change in an actinide's spin doesn't show that the coupling matters little.", "The moments on plutonium are the spins alone, without the orbital moment, which opposes the spin and is usually as large or larger. The real moments on plutonium, and their order, may be quite different, or they may vanish."], "caution": "Some of these results are doubtful; see the notes after them.", "values": {"magnetic_order": "ferromagnetic", "kind_of_order_is_decided_in_this_method": false, "net_moment_μB_per_formula_unit": 4.0, "magnetisation_T": 0.11, "site_moments_μB": {"Pu": 3.86}, "with_spin_orbit": {"sizes_of_spin_moments_μB": {"Pu": 3.68}, "net_spin_moment_μB_per_formula_unit": 3.85}, "without_it_on_the_same_k_points": {"sizes_of_spin_moments_μB": {"Pu": 3.86}, "net_spin_moment_μB_per_formula_unit": 4.0}, "list_of_orders": [{"order": "spins opposed in all of the Pu–Pu pairs at 6.92 Å and all at 9.27 Å", "energy_meV_per_magnetic_atom": -0.1}, {"order": "spins opposed in half of the Pu–Pu pairs at 6.92 Å and all at 9.27 Å", "energy_meV_per_magnetic_atom": 0.0}, {"order": "parallel spins", "energy_meV_per_magnetic_atom": 0}, {"order": "spins opposed in none of the Pu–Pu pairs at 6.92 Å and all at 9.27 Å", "energy_meV_per_magnetic_atom": 0.0}]}, "structure": {"cell": {"a": 9.464, "b": 10.11, "c": 9.27, "beta": 109.78}, "sites": [["Cs", "2a", 0, 0, 0], ["Cs", "4b", 0.0864, 0.2622, 0.5427], ["Pu", "2a", 0.5006, 0, 0.0622], ["Cl", "2a", 0.3817, 0, 0.283], ["Cl", "2a", 0.5992, 0, 0.8301], ["Cl", "2a", 0.8841, 0, 0.6135], ["Cl", "4b", 0.1872, 0.3194, 0.2139], ["Cl", "4b", 0.3087, 0.1773, 0.9103]], "relaxed_in": "r²SCAN+U (U = 1 eV on Pu)", "starting_structure": "a calculated one from the Alexandria database"}, "ground_state": {"method": "r²SCAN+U", "program": "dft", "energy_above_hull_meV_per_atom": 48}, "notes_on_the_results": {"notes": ["By their coarse meshes of k-points, the list's energies can be several meV off.", "The lowest orders that were compared lie within 1 meV per magnetic atom of each other, so in this method the crystal would order only below about 10 K, if at all, unless other pairs of spins couple more strongly.", "The magnetic order is undecided, since the lowest states are too close to rank with confidence. One of them has opposed spins and no net moment, and the values are for another.", "No state is clearly lower than this one, of those found from six collinear starts. The list's distances and energies, per Pu, are from rougher runs with fewer k-points, on the structure relaxed from parallel spins. With the full k-points, and relaxed only where that promised a gain, the best other state lies 0.1 meV per Pu lower. That is so slight that parallel spins are shown by convention. The list leaves out further states, from 0.0 up.", "The electrons with a U may settle in several states, and this is the lowest that a search found in this cell."]}}